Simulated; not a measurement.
{"formula": "La2CrPd3As4", "space_group": "P-4m2", "property": "relaxed structure and formation energy", "method": {"name": "r²SCAN", "program": "dft", "known_error": "On magnetic metals in our tests, it missed measured formation enthalpies by 0.08 eV per atom and volumes by 2% on average. Its competing phases and elements may have used any of our builds. Put on one zero, their energies agreed within 0.13 meV per atom in nine of ten, but about one magnetic run in fifty ended in another state."}, "notes": ["A learned potential took the relaxation's first steps, and DFT finished it. No distortion of lower symmetry was looked for, except any that an order of spins or orbitals brings, so the crystal may be unstable against one.", "The hull is built from a list of measured and predicted phases of these elements, in the same method. Most of those were relaxed by a learned potential and then loosely by DFT, which in a few left the potential's cell as it was.", "In our tests the cohesive energies of 22 transition metals missed by 0.4 eV per atom on average, and a compound carries its elements' errors in proportion.", "The states at the Fermi level are averaged over about 0.1 eV.", "A label such as Pd1 counts that element's sites, in the structure's order.", "Our list of phases has no other structure of this formula, so none was compared.", "r²SCAN puts the magnetic metals Cr, Fe and Co too low in energy beside many of their compounds, so one that has been made can seem unstable, most of all where that element is among its competing phases. In our tests, the formation energies of CoSb, Co₂P, Zr₂Co, HfCo₂, FeGe, FeSi and Cr₃Si lay about 0.1 to 0.2 eV per atom above measured ones, but those of Pt's alloys with Cr or Fe (CrPt₃, FePt, FePt₃ and Fe₃Pt) lay about as far below.", "r²SCAN can give a metal moments that are too large, or that the real one lacks, and can choose the wrong order."], "structure": {"cell": {"a": 4.443, "c": 10.065}, "sites": [["La", "2g", 0, 0.5, 0.2576], ["Cr", "1a", 0, 0, 0], ["Pd", "1b", 0.5, 0.5, 0], ["Pd", "2g", 0, 0.5, 0.6173], ["As", "1c", 0.5, 0.5, 0.5], ["As", "1d", 0, 0, 0.5], ["As", "2g", 0, 0.5, 0.8668]], "relaxed_in": "r²SCAN", "before_relaxation": {"source": "a calculated one from the Alexandria database", "space_group": "P-4m2", "cell": {"a": 4.43, "c": 10.199}, "sites": [["La", "2g", 0, 0.5, 0.257], ["Cr", "1a", 0, 0, 0], ["Pd", "1b", 0.5, 0.5, 0], ["Pd", "2g", 0, 0.5, 0.6217], ["As", "1c", 0.5, 0.5, 0.5], ["As", "1d", 0, 0, 0.5], ["As", "2g", 0, 0.5, 0.8684]]}}, "values": {"formation_energy_eV_per_atom": -0.951, "energy_above_hull_meV_per_atom": 56, "cohesive_energy_eV_per_atom": 4.46, "band_gap_eV": 0.0, "states_at_fermi_level_per_eV_per_atom": 0.35, "unenhanced_sommerfeld_coefficient_mJ_per_K2_per_mol_of_atoms": 0.81, "density_g_per_cm3": 7.93, "volume_Å3_per_atom": 19.87, "magnetic_order": "ferromagnetic", "kind_of_order_is_decided_in_this_method": true, "net_moment_μB_per_formula_unit": 3.84, "dimensions_of_bonding": 3, "is_polar": false, "nearest_neighbours_Å": {"Pd–As": 2.51, "Cr–As": 2.59, "La–As": 3.3}, "neighbours": {"La": "8 As (4 at 3.30 and 4 at 3.38 Å), 6 Pd (4 at 3.38 and 2 at 3.41 Å) and 2 Cr at 3.41 Å [1 more As at 3.93 Å]", "Cr": "4 As at 2.59 Å, 4 Pd at 3.14 Å and 4 La at 3.41 Å [CrAs₄ tetrahedron, angles 105 to 118°]", "Pd1": "4 As at 2.59 Å, 4 Cr at 3.14 Å and 4 La at 3.41 Å [PdAs₄ tetrahedron, angles 105 to 118°]", "Pd2": "5 As (1 at 2.51 and 4 at 2.52 Å) and 4 La at 3.38 Å [distorted PdAs₅ square pyramid]", "As1 and As2": "4 Pd at 2.52 Å and 4 La at 3.30 Å", "As3": "3 Pd (1 at 2.51 and 2 at 2.59 Å), 2 Cr at 2.59 Å and 4 La at 3.38 Å"}, "shortest_distances_of_other_pairs_Å": {"Pd–Pd": 3.93}, "lowest_mixture_of_other_formulas": [{"formula": "LaPd2As2", "space_group": "P4/nmm", "share_of_atoms": 0.5, "formation_energy_eV_per_atom": -1.013, "structure_is_by_analogy": true}, {"formula": "LaPdAs", "space_group": "P6_3/mmc", "share_of_atoms": 0.3, "formation_energy_eV_per_atom": -1.398, "structure_is_from": "the Materials Project"}, {"formula": "CrAs", "space_group": "P6_3/mmc", "share_of_atoms": 0.2, "formation_energy_eV_per_atom": -0.404, "structure_is_from": "the Materials Project"}], "energy_above_that_mixture_meV_per_atom": 56}, "notes_on_the_results": {"notes": ["Through its 8 As, La shares faces with 4 La and 5 Pd, edges with 4 La, 2 Cr and 2 Pd, and corners with 4 La, 4 Cr and 8 Pd. Through its 4 As, Cr shares edges with 4 La and 4 Pd, and corners with 8 La, 4 Cr (Cr–As–Cr 118°) and 4 Pd. Through its 4 As, Pd1 shares edges with 4 La and 4 Cr, and corners with 8 La and 8 Pd (Pd–As–Pd 118 to 121°). Through its 5 As, Pd2 shares faces with 5 La, edges with 4 Pd, and corners with 4 La, 2 Cr and 6 Pd (Pd–As–Pd 121 to 124°).", "The formation energy is relative to double hcp La, antiferromagnetic bcc Cr, fcc Pd (ferromagnetic in r²SCAN, unlike the real metal; the moments lower that metal by about 10 meV per Pd atom) and black As (not its usual form)."]}, "run_times": {"relaxation_and_ground_state": ["The learned potential PET-OMat, first guess at the structure, which DFT may not use (10 atoms): 10 s on 4 vCPUs (AMD EPYC).", "r²SCAN single point, 4 runs (10 atoms, spin-polarised): from 10 s (75 k-points) to 50 s (432 k-points) on 4 vCPUs (AMD EPYC), summing to 2.0 min.", "r²SCAN single point, 8 runs (spin-polarised): from 14 s (10 atoms, 512 k-points) to 58 s (40 atoms, 81 k-points, light settings) on 16 vCPUs (AMD EPYC), summing to 3.9 min.", "r²SCAN relaxation (10 atoms, 196 k-points, spin-polarised, 5 steps): 21 s on 16 vCPUs (AMD EPYC).", "r²SCAN single point (20 atoms, 256 k-points, spin-polarised): 3.1 min on 16 vCPUs (AMD EPYC).", "r²SCAN single point with band energies (10 atoms, 512 k-points, bands at 115 k-points, spin-polarised): 33 s on 16 vCPUs (AMD EPYC).", "Together these used 2.3 vCPU-hours."]}}